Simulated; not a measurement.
{"series": "infrared bands: dissociative adsorption, as the face changes (reaction: AsH₃(g) → AsH₂* + H*; crystal: Si; cover of the other sites: none)", "what_changes": "the face", "about": "These values are gathered from the members' own records, and the series may have further members that aren't given here. A pair of members is compared in the methods that have both. The methods disagree on it if two put it in opposite orders, each by more than any stated margin, and it's otherwise too close to tell if one is within that margin. Signs are counted likewise. A percentage is null where the mean size is within the margin. Agreement between methods doesn't show that they're right.", "quantities": [{"quantity": "the harmonic wavenumber of the mean A–H stretch of AH, after the step, in cm⁻¹", "methods_and_checks": ["Plane-wave PAW DFT on slabs in VASP 6.6.1, with each method's force constants at its own minimum, for the atoms around the named group alone. In the quantity's name, M stands for an added group's central atom, A for one of the face's own atoms other than C, N, O or a chalcogen, and Hal for a halogen. A mean is over r²SCAN+rVV10's modes of that motion, by our code's assignment, whatever their phase or intensity, so neither it nor a highest mode need be where a member's band peaks. The other methods' modes are matched to those. Anharmonicity, which these values lack, lowers a stretch of H by about 4%, or more if it's hydrogen-bonded. Against 31 measured bands of groups on semiconductors, r²SCAN+rVV10's wavenumbers (with anharmonicity for stretches of H, and otherwise harmonic) are a median 0.6% off, or 12 cm⁻¹, with 12 too high. 30 are within 6%, and the worst is 7% off. Of 23 differences of 20 cm⁻¹ or more between like bands, 23 have the right sign, and their median error is 30%. That passed our marks, which were a median of 2.5%, nine in ten within 6%, four signs in five, and differences to 50%."], "members": [{"member": "(001)-2×1, at the two atoms of one dimer (bare Si and bare Si)", "note": "Here it's the mean Si–H stretch of SiH on three Si.", "r²SCAN+rVV10": 2164.0, "rev-vdW-DF2": 2085.0, "PBEsol": 2099.0}, {"member": "(111)-2×2 with adatoms, at an adatom and the nearest rest atom (bare Si and bare Si)", "note": "Here it's the mean Si–H stretch of SiH on three Si.", "r²SCAN+rVV10": 2151.0, "rev-vdW-DF2": 2073.0, "PBEsol": 2091.0}], "agreement": {"margin": 10.0, "all methods": {"on_each_member's_sign": {"agree": 2, "disagree": 0}, "on_each_pair's_order": {"agree": 0, "disagree": 0, "too_close_to_tell": 1}}, "rev-vdW-DF2 against r²SCAN+rVV10": {"on_each_member's_sign": {"agree": 2, "disagree": 0}, "on_each_pair's_order": {"agree": 1, "disagree": 0}, "mean_difference": -78.5, "mean_absolute_difference_as_percent_of_the_mean_size": 3.6, "mean_absolute_difference_in_changes_between_members_as_percent_of_their_mean_size": 7.7}, "PBEsol against r²SCAN+rVV10": {"on_each_member's_sign": {"agree": 2, "disagree": 0}, "on_each_pair's_order": {"agree": 0, "disagree": 0, "too_close_to_tell": 1}, "mean_difference": -62.5, "mean_absolute_difference_as_percent_of_the_mean_size": 2.9, "mean_absolute_difference_in_changes_between_members_as_percent_of_their_mean_size": 38.5}}}, {"quantity": "the harmonic wavenumber of the mean M–H stretch of MH₂, after the step, in cm⁻¹", "methods_and_checks": ["Plane-wave PAW DFT on slabs in VASP 6.6.1, with each method's force constants at its own minimum, for the atoms around the named group alone. In the quantity's name, M stands for an added group's central atom, A for one of the face's own atoms other than C, N, O or a chalcogen, and Hal for a halogen. A mean is over r²SCAN+rVV10's modes of that motion, by our code's assignment, whatever their phase or intensity, so neither it nor a highest mode need be where a member's band peaks. The other methods' modes are matched to those. Anharmonicity, which these values lack, lowers a stretch of H by about 4%, or more if it's hydrogen-bonded. Against 31 measured bands of groups on semiconductors, r²SCAN+rVV10's wavenumbers (with anharmonicity for stretches of H, and otherwise harmonic) are a median 0.6% off, or 12 cm⁻¹, with 12 too high. 30 are within 6%, and the worst is 7% off. Of 23 differences of 20 cm⁻¹ or more between like bands, 23 have the right sign, and their median error is 30%. That passed our marks, which were a median of 2.5%, nine in ten within 6%, four signs in five, and differences to 50%."], "members": [{"member": "(001)-2×1, at the two atoms of one dimer (bare Si and bare Si)", "note": "Here it's the mean As–H stretch of AsH₂ on Si.", "r²SCAN+rVV10": 2130.0, "rev-vdW-DF2": 2036.0, "PBEsol": 2048.0}, {"member": "(111)-2×2 with adatoms, at an adatom and the nearest rest atom (bare Si and bare Si)", "note": "Here it's the mean As–H stretch of AsH₂ on Si.", "r²SCAN+rVV10": 2170.0, "rev-vdW-DF2": 2080.0, "PBEsol": 2107.0}], "agreement": {"margin": 10.0, "all methods": {"on_each_member's_sign": {"agree": 2, "disagree": 0}, "on_each_pair's_order": {"agree": 1, "disagree": 0}}, "rev-vdW-DF2 against r²SCAN+rVV10": {"on_each_member's_sign": {"agree": 2, "disagree": 0}, "on_each_pair's_order": {"agree": 1, "disagree": 0}, "mean_difference": -92.0, "mean_absolute_difference_as_percent_of_the_mean_size": 4.3, "mean_absolute_difference_in_changes_between_members_as_percent_of_their_mean_size": 10.0}, "PBEsol against r²SCAN+rVV10": {"on_each_member's_sign": {"agree": 2, "disagree": 0}, "on_each_pair's_order": {"agree": 1, "disagree": 0}, "mean_difference": -72.5, "mean_absolute_difference_as_percent_of_the_mean_size": 3.4, "mean_absolute_difference_in_changes_between_members_as_percent_of_their_mean_size": 47.5}}}, {"quantity": "the harmonic wavenumber of the mean scissor of MH₂, after the step, in cm⁻¹", "methods_and_checks": ["Plane-wave PAW DFT on slabs in VASP 6.6.1, with each method's force constants at its own minimum, for the atoms around the named group alone. In the quantity's name, M stands for an added group's central atom, A for one of the face's own atoms other than C, N, O or a chalcogen, and Hal for a halogen. A mean is over r²SCAN+rVV10's modes of that motion, by our code's assignment, whatever their phase or intensity, so neither it nor a highest mode need be where a member's band peaks. The other methods' modes are matched to those. Anharmonicity, which these values lack, lowers a stretch of H by about 4%, or more if it's hydrogen-bonded. Against 31 measured bands of groups on semiconductors, r²SCAN+rVV10's wavenumbers (with anharmonicity for stretches of H, and otherwise harmonic) are a median 0.6% off, or 12 cm⁻¹, with 12 too high. 30 are within 6%, and the worst is 7% off. Of 23 differences of 20 cm⁻¹ or more between like bands, 23 have the right sign, and their median error is 30%. That passed our marks, which were a median of 2.5%, nine in ten within 6%, four signs in five, and differences to 50%."], "members": [{"member": "(001)-2×1, at the two atoms of one dimer (bare Si and bare Si)", "note": "Here it's the mean scissor of AsH₂ on Si.", "r²SCAN+rVV10": 970.0, "rev-vdW-DF2": 939.0, "PBEsol": 926.0}, {"member": "(111)-2×2 with adatoms, at an adatom and the nearest rest atom (bare Si and bare Si)", "note": "Here it's the mean scissor of AsH₂ on Si.", "r²SCAN+rVV10": 973.0, "rev-vdW-DF2": 942.0, "PBEsol": 929.0}], "agreement": {"margin": 10.0, "all methods": {"on_each_member's_sign": {"agree": 2, "disagree": 0}, "on_each_pair's_order": {"agree": 0, "disagree": 0, "too_close_to_tell": 1}}, "rev-vdW-DF2 against r²SCAN+rVV10": {"on_each_member's_sign": {"agree": 2, "disagree": 0}, "on_each_pair's_order": {"agree": 0, "disagree": 0, "too_close_to_tell": 1}, "mean_difference": -31.0, "mean_absolute_difference_as_percent_of_the_mean_size": 3.2, "mean_absolute_difference_in_changes_between_members_as_percent_of_their_mean_size": null}, "PBEsol against r²SCAN+rVV10": {"on_each_member's_sign": {"agree": 2, "disagree": 0}, "on_each_pair's_order": {"agree": 0, "disagree": 0, "too_close_to_tell": 1}, "mean_difference": -44.0, "mean_absolute_difference_as_percent_of_the_mean_size": 4.5, "mean_absolute_difference_in_changes_between_members_as_percent_of_their_mean_size": null}}}]}